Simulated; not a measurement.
{"formula": "ZnTa2O6", "space_group": "P4_2/mnm", "property": "point defect", "of": {"defect": "Ta on Zn's site"}, "method": {"name": "HSE06 supercell at one k-point, with the atoms held where r²SCAN left them after a search in PBEsol, and corrected for its size", "program": "VASP 6.6.1, with our DFT code for the band gap and the permittivities, and pydefect 0.10.1 for the correction", "known_error": "This sort of defect wasn't checked systematically, but donors' levels deeper than 0.1 eV were 0.3 eV from measured ones on average, and anion vacancies' 0.5 eV."}, "notes": ["Charges from +3 to −1 were calculated, in a supercell of 72 atoms whose images lie 9.5 Å apart. There, at one mean-value k-point, away from Γ, VASP relaxed 19 defect structures with PBEsol, and then, with r²SCAN, the best at each charge that the defect held. A relaxation stops, often at its first step in the second functional, once it is predicted to gain under 4 meV more in the first or 8 meV in the second, and that gain is counted. One that runs out of steps may have up to 50 meV left. The size correction (after Kumagai and Oba) uses a static permittivity of 38 to 40 by axis.", "Where Ta has a partly filled d or f shell, its levels are less sure, since its structures and spins are r²SCAN's, and a hybrid too can misplace such a shell.", "Only the nearest neighbours are listed, so longer bonds may be left out.", "In such a compound of Ta, HSE06's gap may be too wide as well as too narrow, and the levels' depths err with it.", "The remaining notes are on the crystal's structure and ground state.", "In a wide-gap oxide of Ti, V, Nb, Ta, Mo or W, the gap in r²SCAN is typically 0 to 15% below the measured edge of absorption, by our tests."], "structure": {"cell": {"a": 4.739, "c": 9.188}, "sites": [["Zn", "2a", 0, 0, 0], ["Ta", "4e", 0, 0, 0.332], ["O", "4f", 0.3109, 0.3109, 0], ["O", "8j", 0.2957, 0.2957, 0.323]], "relaxed_in": "r²SCAN", "starting_structure": "a calculated one from the Materials Cloud three-dimensional crystals database, as copied in the data set Massive Atomic Diversity"}, "values": {"host_band_gap_eV": 4.47, "stable_charges": null, "transition_levels": [{"charges": "+3/+2", "above_valence_band_eV": null, "below_conduction_band_eV": null}, {"charges": "+2/-1", "above_valence_band_eV": null, "below_conduction_band_eV": null}]}, "ground_state": {"method": "r²SCAN", "program": "our DFT code", "energy_above_hull_meV_per_atom": 7, "magnetic_order": "none"}, "notes_on_the_results": {"notes": ["VASP then ran HSE06 on six of the defect's structures and on the perfect cell, with the atoms held. Those are the states that were stable in r²SCAN or might become so, and the hybrid hasn't tested any other charge. The valence-band top is the perfect cell's highest level, moved by r²SCAN's step from its k-point to the true top, and the gap of 4.5 eV is HSE06's by our DFT code. These values leave out spin–orbit coupling, which narrows the ground state's gap by 0.02 eV.", "As the Fermi level rises through the gap, the defect's charge seems to go from +3 to +2, then −1. (+3/+2) isn't settled: at a charge of +2, the study in r²SCAN, with self-interaction taken out, traps its electron, and the hybrid binds it less than that study does, and by under 0.6 eV if at all, on a structure from that study. Whatever that state's energy, the charges +3 and +1 cross 4.00 eV above the valence-band top and 0.47 eV below the conduction-band bottom. (+2/−1) isn't settled: at a charge of +2, the study in r²SCAN, with self-interaction taken out, traps its electron, and the hybrid binds it less than that study does, and by under 0.6 eV if at all, on a structure from that study. The charge of −1 may not be stable at all, since the state at a charge of +2 may lie lower.", "Counting from the valence-band top, the study from r²SCAN's energies, in the same gap, has (+3/+2) at 3.65 eV; (+2/−1) unsettled at 4.06 eV. That study's energy at a charge of +2 isn't plain r²SCAN's, whose self-interaction tends to spread a carrier. The trapped electron's energy is taken from its orbital, as calculated in the same structure without that carrier.", "At a charge of +3, it has 6 O at 1.98 to 2.02 Å, where Zn had 6 O at 2.08 to 2.13 Å. At a charge of −1, it has 6 O at 1.99 to 2.21 Å, where Zn had 6 O at 2.08 to 2.13 Å.", "With self-interaction taken out, the study in r²SCAN traps an electron 0.82 eV from the conduction-band bottom, at a charge of +2. Methods can differ by half an eV or more on such a carrier, even on one structure.", "These further numbers aren't settled. A state at a charge of +2 isn't counted, since a carrier is bound less than in r²SCAN with its self-interaction taken out. If it is counted, then by HSE06's own states, at +3, +2, +1, 0 and −1, (+3/+2) lies 0.51 eV below the conduction-band bottom, and (+2/−1) lies 0.45 eV below the conduction-band bottom.", "The remaining notes are on the crystal's structure and ground state.", "The crystal lies 7 meV per atom above another structure of this formula, a measured one (COD 2002311) in space group Pbcn."]}, "run_times": {"this_property": ["Our DFT code, r²SCAN single point (18 atoms, 75 k-points): 10 s on 4 vCPUs (AMD EPYC).", "Our DFT code, HSE06 single point with band energies (18 atoms, 32 k-points, bands at 1 k-point): 25 s on 16 vCPUs (AMD EPYC).", "Our DFT code, r²SCAN single point with band energies (18 atoms, 108 k-points, bands at 4 k-points): 9 s on 4 vCPUs (AMD EPYC).", "Our DFT code, r²SCAN DFPT Γ-point phonons, permittivity and Born charges with their ground state (18 atoms, 75 k-points, further k-points of its own for the field's response): 22 s on 16 vCPUs (AMD EPYC).", "pydefect, finite-size charge corrections, 32 runs: 2 to 5 s each on 4 vCPUs, summing to 94 s.", "Its runs, timed or not, include those on the perfect crystal, and the semilocal search for the defect's structures."]}}